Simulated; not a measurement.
{"formula": "TiMoZn6", "space_group": "P4/mmm", "property": "orbital make-up of the electronic states", "method": {"name": "r²SCAN, with Löwdin's projections of the states", "program": "our DFT code", "known_error": "In our tests on 61 crystals, our DFT code and VASP agreed within 0.05 eV on a centre and 1 point on a share nine times in ten, but another choice of orbitals often changes a share by 10 to 60% of itself, and typically moves a centre by 0.1 eV, or by 0.3 for an early metal's d and 0.7 for a metal's p."}, "notes": ["Our DFT code projects the states on free atoms' orbitals, made orthogonal by Löwdin's method, and our own script averages over energy, so counts and shares are approximate.", "A shell's centre is the mean energy of the middle 80% of its filled states, over all its element's atoms, and its marks are the means around their 10% and 90% points. Its count includes its share of the bonds, so a formally empty shell has one too.", "In our tests against measurement (in arXiv:1505.05245 and arXiv:2007.11150), r²SCAN put the d states of Zn and Cd 1.6 to 3.2 eV too high.", "Energies are from the Fermi level, and states are counted down to −17 eV. A shell may have gaps between its marks, so its centre is a mean and needn't be a level. Weight in a distant band can pull a mark far out, and the centre too.", "Densities of states are of both spins, and are converged to about 5%, except beside narrow peaks and in dips. Those at the Fermi level are averaged over about 0.1 eV, so beside a steep edge they take in its tail.", "The rest of the states lies in shells that aren't named, such as most elements' outer s, or in no orbital, as between the atoms. Most metals' empty p shells aren't projected on, so their neighbours' counts and shares take in part of that weight."], "caution": "The crystal's structure or ground state is in some doubt; see the notes after the results.", "structure": {"cell": {"a": 3.827, "c": 7.768}, "sites": [["Ti", "1a", 0, 0, 0], ["Mo", "1b", 0, 0, 0.5], ["Zn", "1c", 0.5, 0.5, 0], ["Zn", "1d", 0.5, 0.5, 0.5], ["Zn", "4i", 0, 0.5, 0.2516]], "relaxed_in": "r²SCAN", "starting_structure": "a guess, made by putting other elements into another crystal's structure, and relaxing or resizing it with learned potentials"}, "values": {"filled_shells": {"Ti 3d": {"electrons_per_atom": 3.5, "centre_eV": -1.26, "lower_mark_eV": -4.9, "upper_mark_eV": -0.2}, "Mo 4d": {"electrons_per_atom": 6.3, "centre_eV": -1.88, "lower_mark_eV": -5.5, "upper_mark_eV": -0.6}, "Zn 3d": {"electrons_per_atom": 10.0, "centre_eV": -7.31, "lower_mark_eV": -7.9, "upper_mark_eV": -6.8}}, "states_at_the_fermi_level_per_eV_per_atom": 0.36, "mean_states_per_eV_per_atom_in_ranges_from_the_fermi_level": {"−1.5 to 0 eV": 0.64, "−0.3 to 0 eV": 0.41, "0 to 0.3 eV": 0.3, "0 to 1.5 eV": 0.39}, "shares_at_the_fermi_level_percent": {"Ti 3d": 56, "Mo 4d": 19, "Zn 3d": 2, "the rest": 23}, "states_at_the_fermi_level_per_eV_per_atom_of_its_element": {"Ti 3d": 1.61, "Mo 4d": 0.55, "Zn 3d": 0.011}}, "ground_state": {"method": "r²SCAN", "program": "our DFT code", "energy_above_hull_meV_per_atom": 0, "magnetic_order": "none", "kind_of_order_is_decided_in_this_method": false}, "notes_on_the_results": {"notes": ["Within 1.5 eV of the Fermi level the density of states, per eV and atom and averaged over about 0.1 eV, is highest (0.99) at −1.15 eV. It stays above half of that from −1.68 to −0.58 eV, which reaches beyond those 1.5 eV. Within 1.5 eV of the Fermi level it is lowest (0.28) at +0.90 eV.", "The remaining notes are on the crystal's structure and ground state.", "The magnetic order is undecided, since the lowest states are too close to rank with confidence."]}, "run_times": {"this_property": ["Our DFT code, r²SCAN single point with density of states (8 atoms, 405 k-points, 2,601-point k-mesh for the density of states): 12 s on 16 vCPUs (AMD EPYC)."]}}